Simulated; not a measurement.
{"formula": "BaZnO2", "space_group": "P3_121", "property": "vacancy", "of": {"defect": "Ba vacancy", "charge": 0}, "method": {"name": "r²SCAN supercell, relaxed in a fixed cell", "program": "dft", "known_error": "In 25 pure metals the vacancy's energy was 0.3 eV from the measured one on average and up to 1.1 eV off, and five vacancies other than O's in compounds with a gap were 0.2 to 1.1 eV too low; no alloy or metallic compound was checked, and of magnetic compounds only two oxides, whose O vacancies were 0.3 and 0.9 eV too high."}, "notes": ["It is in a supercell of 72 atoms that repeats every 10.2 Å.", "In the compound the chemical potential of Ba is at most its element's, and wherever it is lower, the vacancy costs less by as much.", "Only the neutral defect was calculated, though in a crystal with a gap a charged one may cost less.", "The remaining notes are on the crystal's structure and ground state.", "The gap in r²SCAN is typically 20 to 30% too narrow, by our tests."], "caution": "Some of these results are doubtful; see the notes after them.", "values": {"formation_energy_with_its_atom_put_in_its_element_eV": 8.05, "the_same_with_no_atom_moved_eV": 9.3, "element_as": "bcc Ba (space group Im-3m)", "change_of_net_moment_muB": 1.8}, "structure": {"cell": {"a": 5.88, "c": 6.729}, "sites": [["Ba", "3a", 0.3458, 0, "1/3"], ["Zn", "3b", 0.4162, 0, "5/6"], ["O", "6c", 0.1269, 0.7035, 0.9592]], "relaxed_in": "r²SCAN", "starting_structure": "a measured one from the Crystallography Open Database"}, "ground_state": {"method": "r²SCAN", "program": "dft", "energy_above_hull_meV_per_atom": 0, "magnetic_order": "none"}, "notes_on_the_results": {"notes": ["Relaxing moves the nearest atoms: 6 O by 0.14 to 0.38 Å outwards. The distances that shorten by 0.4 Å or more, to under 3.6 Å, are 2 Ba–O from 3.27 to 2.83 Å.", "The crystal's gap in r²SCAN is 2.86 eV, and the vacancy leaves 2.0 holes in the valence band or near it. Electrons or holes crowd the band of so small a cell, and an estimate of that, 0.02 eV, has been taken off the energy.", "Many real oxides, nitrides and halides trap a hole on one or two anions beside a cation's vacancy, and a functional without exact exchange tends to spread it. So such a vacancy's empty levels may lie much deeper in the gap, and nothing here shows that it is a shallow acceptor.", "A learned potential (PET-OMat) gave DFT its first guess, and found no other low minimum by pushing the atoms around this vacancy. From the undistorted crystal, DFT reached the same energy. Four further starting structures for DFT had a new bond between two of the vacancy's anions. Those gave no clearly lower form. Also relaxed: the same site from a starting structure with bonded anions, 1.23 eV higher (its largest move is O's 1.91 Å and its shortest new contact is O–O at 1.51 Å); the same site from a starting structure with bonded anions, 1.35 eV higher (its largest move is O's 2.10 Å and its shortest new contact is O–O at 1.50 Å); the same site from a starting structure with bonded anions, 1.43 eV higher (its largest move is O's 1.98 Å and its shortest new contact is O–O at 1.51 Å); the same site from a starting structure with bonded anions, 1.59 eV higher."]}, "run_times": {"this_property": ["The learned potential PET-OMat, relaxations of a supercell with a vacancy (71 atoms, 1 defect position): 33 s on 16 vCPUs (Intel Xeon).", "r²SCAN relaxation in a fixed cell, 9 runs (2×2×2 k-mesh): from 23 s (72 atoms, 5 steps) to 79 s (71 atoms, spin-polarised, 5 steps) on 16 vCPUs (AMD EPYC), summing to 8.4 min.", "r²SCAN single point, 18 runs (71 atoms, spin-polarised): from 37 s (2×2×2 k-mesh) to 83 s (18 k-points) on 16 vCPUs (AMD EPYC), summing to 15 min.", "r²SCAN single point, 2 runs (12 atoms): 5 s (48 k-points) and 8 s (108 k-points) on 4 vCPUs.", "Together these used 6.3 vCPU-hours.", "Its runs, timed or not, include those on the perfect crystal, but not any shared ones behind its element's energy."]}}